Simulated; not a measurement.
{"material": "amorphous HfSiO₄", "defect": "Ag in place of Hf", "method": "These results are calculated by density functional theory, in the hybrid HSE06 unless a key names another functional. The film is modelled by 6 periodic cells, with no surface, which were chosen from 8 for a low energy, a wide gap and few dangling bonds. First the learned potential PET-MAD-S 1.6 quenched them from the melt at about 70 K/ps, with springs to keep hot anions from pairing. r²SCAN then aged each by keeping whichever of over 100 local disturbances lowered it, and r²SCAN+rVV10 relaxed it to zero stress. Plain r²SCAN then relaxed its atoms once more. Each site is a random Hf atom of a cell. The film only relaxes about the defect, and isn't melted or annealed with it, so an impurity that was there during growth may be bonded otherwise. Our plane-wave PAW DFT code relaxed each charge at fixed volume and spin, first in r²SCAN (500 eV) from distorted starts and from the neighbouring charges' structures, and then in HSE06 (450 eV) from the best of those, at Γ. Spin–orbit coupling and zero-point motion are left out. Charged cells have Kumagai and Oba's correction, and vertical levels that of Gake et al., both in our own code, with the film's dielectric constants from perturbation theory in r²SCAN, at Γ in one to three of its cells.", "known_error": "In our tests, mostly on vacancies, H and main-group guests in oxides and nitrides, a site's thermodynamic level in HSE06 moved by 0.05 eV in VASP at the same structures (root mean square), by 0.2 in a cell four times as large, and by 0.2 with 60% more starts, which moved a mean of six sites by 0.1. Most hardly moved, and a few by 1 eV or more. Those starts moved HSE06's vertical levels by 0.4 eV, and formation energies in both HSE06 and r²SCAN by 0.2, apart from two sites in Si₃N₄. Where we compared them, HSE06's gaps of such cells lay from about 1.5 eV under measured ones (SiO₂ and AlN) to about 1 over (Nb₂O₅), so whether a level near an edge is in a real film's gap isn't settled.", "check_against_measurements": "In HSE06, eleven vertical levels in amorphous oxides were 0.9 eV from measured absorption, photoemission and detrapping energies (root mean square), which misses our bar of 0.6, though an absorption also has the attraction that these leave out. The error in a change was 1.2 eV, against 2.1 for predicting none. HSE06's thermodynamic levels in two silicate glasses failed against redox potentials in melts: under 80% of pairs were in order, and changes were worse than predicting none. A melt compensates each charge and these cells don't, and the errors follow the defect's charge, by about 1 eV for each unit.", "definitions": "A level is the Fermi level at which two relaxed charges are equal in energy, whatever barrier lies between them. A vertical level keeps the atoms of its first charge, and has no attraction between electron and hole. Each method's edges are its own highest filled and lowest empty levels of the same cell with nothing added. They can be tail states, and they and the film's own traps can lie on the miscoordinated atoms that a fast quench leaves. U is the level at which a charge gains an electron less that at which it loses one. It is given only at sites where every carrier is on or beside the defect, and the spin on the Ag changes in both steps with no bond between anions made or broken, so its mean needn't be the difference of the mean levels. A carrier counts as spread if under about half of it lies in a sphere of 15 atoms' volume. So small a cell can't hold a shallow, hydrogen-like state. A state with no unpaired electron is spin-restricted. Each method has its own state of each charge, which is the lowest that it found, except that one with a spread carrier has to be 0.7 eV lower to count, and one with a carrier trapped elsewhere 0.5 eV. Charges that weren't tried can be lower, as the film itself can trap further carriers. A bond is any contact within 0.45 Å of the covalent radii's sum that no third atom bridges at over 80°. Formation energies have the Fermi level at the method's own valence edge, and exchange atoms with fcc Ag and hcp Hf. They leave out what the glass itself gained, where undoing the defect shows a gain. If the Ag held all the change, its formal valence would be the charge plus 4. An atom's spin or share is that in its Voronoi cell.", "charges_tried": ["0", "−1", "−2", "−3"], "site": "5 of 6", "place_angstrom": [5.63, 10.28, 0.23], "bonds_of_the_Hf_that_was_there_in_r2scan": "O at 1.97, O at 2.02, O at 2.04, O at 2.04, O at 2.31, O at 2.38 Å", "the_host_cells_atoms_by_number_of_bonds_in_r2scan": {"Hf": {"5": 5, "6": 9, "7": 4}, "O": {"2": 40, "3": 29, "4": 3}, "Si": {"4": 18}}, "structure_before_relaxing_made_from_the_r2scan_host": {"lattice_angstrom": [[11.917, 0.089, -0.048], [0.1, 10.959, -0.023], [-0.044, -0.022, 11.707]], "positions_angstrom": {"Hf1": [8.77, 1.28, 11.3], "Hf2": [3.52, 7.93, 1.06], "Hf3": [7.26, 10.35, 9.0], "Hf4": [11.68, 1.98, 4.82], "Hf5": [3.83, 9.63, 4.35], "Hf6": [6.43, 8.06, 6.2], "Hf7": [4.87, 8.41, 9.19], "Hf8": [7.52, 6.52, 8.94], "Hf9": [10.15, 3.34, 2.2], "Hf10": [7.11, 8.44, 2.9], "Hf11": [7.24, 3.29, 9.19], "Hf12": [11.33, 5.19, 5.19], "Hf13": [0.29, 3.2, 10.49], "Hf14": [1.76, 10.79, 9.39], "Hf15": [8.92, 8.49, 11.28], "Hf16": [0.06, 0.48, 0.44], "Hf17": [10.35, 4.05, 7.98], "O18": [3.36, 3.97, 8.41], "O19": [3.06, 6.53, 9.05], "O20": [10.43, 0.71, 10.25], "O21": [10.52, 1.32, 3.08], "O22": [12.01, 10.23, 8.63], "O23": [5.75, 6.94, 8.07], "O24": [9.33, 9.65, 9.22], "O25": [10.73, 4.71, 10.14], "O26": [1.11, 6.04, 4.98], "O27": [8.04, 8.33, 4.79], "O28": [8.25, 10.84, 2.82], "O29": [1.53, 7.56, 7.08], "O30": [10.36, 8.79, 5.96], "O31": [9.82, 6.41, 4.9], "O32": [5.85, 2.89, 10.71], "O33": [8.52, 4.91, 8.46], "O34": [10.9, 3.3, 6.06], "O35": [6.68, 6.6, 2.67], "O36": [0.69, 7.6, 9.62], "O37": [2.1, 0.93, 7.92], "O38": [6.04, 6.36, 5.38], "O39": [10.88, 8.17, 11.49], "O40": [10.05, 0.55, 7.5], "O41": [5.52, 9.01, 1.8], "O42": [1.62, 1.9, 5.44], "O43": [7.21, 8.32, 9.88], "O44": [6.12, 0.85, 1.35], "O45": [4.07, 4.96, 10.86], "O46": [11.17, 2.48, 0.46], "O47": [8.79, 6.39, 10.75], "O48": [5.72, 9.12, 4.58], "O49": [7.51, 0.25, 7.24], "O50": [1.34, 0.48, 1.91], "O51": [11.59, 3.72, 3.56], "O52": [8.39, 8.41, 1.4], "O53": [8.7, 1.75, 5.4], "O54": [8.72, 2.66, 7.79], "O55": [5.89, 9.38, 7.68], "O56": [8.45, 2.06, 1.49], "O57": [3.17, 10.62, 5.87], "O58": [5.26, 4.59, 3.55], "O59": [1.71, 7.49, 0.34], "O60": [3.64, 10.64, 0.53], "O61": [10.53, 9.63, 3.43], "O62": [11.61, 11.06, 5.31], "O63": [3.98, 2.03, 6.62], "O64": [7.8, 10.4, 11.31], "O65": [11.17, 5.58, 7.12], "O66": [5.84, 3.29, 7.88], "O67": [8.3, 7.44, 7.07], "O68": [1.64, 4.57, 10.28], "O69": [4.63, 8.21, 11.17], "O70": [11.74, 2.81, 8.69], "O71": [3.7, 0.37, 3.22], "O72": [0.91, 9.76, 11.18], "O73": [3.19, 7.84, 5.03], "O74": [5.96, 4.7, 0.99], "O75": [5.39, 10.35, 9.91], "O76": [4.39, 4.5, 6.05], "O77": [10.21, 10.81, 1.0], "O78": [7.63, 1.3, 9.68], "O79": [8.87, 3.71, 3.67], "O80": [2.84, 9.01, 8.9], "O81": [6.82, 2.05, 3.62], "O82": [2.78, 9.19, 2.49], "O83": [6.51, 5.19, 10.09], "O84": [8.66, 3.46, 10.85], "O85": [9.91, 4.9, 1.0], "O86": [6.94, 3.88, 5.46], "O87": [0.75, 8.63, 4.77], "O88": [1.23, 1.33, 10.74], "O89": [4.13, 6.35, 1.94], "Si90": [8.7, 1.27, 6.96], "Si91": [7.29, 1.24, 2.34], "Si92": [7.84, 2.89, 4.58], "Si93": [0.51, 8.15, 11.15], "Si94": [2.66, 1.13, 6.41], "Si95": [5.55, 4.38, 11.16], "Si96": [5.65, 4.84, 5.11], "Si97": [10.5, 10.73, 8.84], "Si98": [9.23, 7.66, 5.71], "Si99": [9.9, 10.86, 2.62], "Si100": [9.46, 4.92, 11.15], "Si101": [11.31, 9.56, 4.89], "Si102": [1.93, 7.63, 8.61], "Si103": [4.38, 3.44, 7.26], "Si104": [5.5, 5.56, 2.29], "Si105": [2.92, 10.8, 1.99], "Si106": [3.04, 4.97, 9.63], "Si107": [1.69, 7.47, 5.45], "Ag108": [5.63, 10.28, 0.23]}}, "gap_in_hse06_ev": 5.92, "gap_in_r2scan_ev": 4.71, "levels": [{"charges": "0/−1", "above_valence_edge_in_hse06_ev": 1.09, "below_conduction_edge_in_hse06_ev": 4.83, "above_valence_edge_in_r2scan_ev": -0.01, "notes_on_hse06": ["Here a carrier lies mainly on the film's atoms beyond the defect's first neighbours at charge 0, in a trap that the film has anyway or that the defect made."]}, {"charges": "−1/−2", "above_valence_edge_in_hse06_ev": 1.93, "below_conduction_edge_in_hse06_ev": 3.99, "above_valence_edge_in_r2scan_ev": 1.31}, {"charges": "−2/−3", "above_valence_edge_in_hse06_ev": 2.61, "below_conduction_edge_in_hse06_ev": 3.31, "above_valence_edge_in_r2scan_ev": 1.97}], "vertical_levels": [{"from_charge": "−1", "to_charge": "−2", "above_valence_edge_in_hse06_ev": 3.6, "below_conduction_edge_in_hse06_ev": 2.32}, {"from_charge": "−2", "to_charge": "−1", "above_valence_edge_in_hse06_ev": 0.62, "below_conduction_edge_in_hse06_ev": 5.3}, {"from_charge": "−2", "to_charge": "−3", "above_valence_edge_in_hse06_ev": 4.34, "below_conduction_edge_in_hse06_ev": 1.58}, {"from_charge": "−3", "to_charge": "−2", "above_valence_edge_in_hse06_ev": 1.26, "below_conduction_edge_in_hse06_ev": 4.66}], "u_by_charge_in_hse06_ev": {"−2": 0.68}, "states_in_hse06": [{"charge": "0", "unpaired_electrons": 1, "carriers": "some trapped elsewhere in the film", "lowest_of_the_charges_tried_at_fermi_levels": "below 1.09 eV", "formation_energy_in_r2scan_ev": 12.63, "bonds_of_the_added_Ag": "O at 1.98, O at 2.00, O at 2.00, O at 2.02 Å", "atoms_with_most_spin": [{"atom": "O64", "spin": 0.51, "from_the_added_atom_angstrom": 3.6, "bonds": "Hf at 2.06, Hf at 2.12, Hf at 2.22 Å"}, {"atom": "O24", "spin": 0.47, "from_the_added_atom_angstrom": 5.3, "bonds": "Si at 1.67, Hf at 2.19 Å"}], "other_minima": [{"uncorrected_energy_over_this_in_hse06_ev": 0.51, "unpaired_electrons": 3}, {"uncorrected_energy_over_this_in_hse06_ev": 0.73, "unpaired_electrons": 1, "carriers": "on or beside the defect"}, {"uncorrected_energy_over_this_in_hse06_ev": 0.83, "unpaired_electrons": 3}, {"uncorrected_energy_over_this_in_hse06_ev": 0.93, "unpaired_electrons": 3}], "unpaired_electrons_tried_in_either_method": [1, 3], "starts": {"HSE06": 7, "r²SCAN": 23}, "largest_force_ev_per_angstrom": 0.022, "relaxed_positions_of_atoms_that_moved_over_0.15_angstrom": {"Hf5": [3.93, 9.4, 4.08], "Hf7": [4.95, 8.42, 9.38], "Hf10": [6.92, 8.29, 2.99], "Hf15": [8.91, 8.27, 11.43], "O18": [3.28, 3.82, 8.4], "O19": [3.01, 6.4, 8.95], "O20": [10.46, 0.88, 10.18], "O21": [10.68, 1.37, 3.14], "O22": [12.1, 10.41, 8.55], "O24": [9.46, 9.77, 9.03], "O28": [8.42, 10.97, 2.9], "O35": [6.56, 6.46, 2.6], "O37": [2.42, 0.51, 7.71], "O40": [10.09, 0.68, 7.39], "O41": [5.1, 8.82, 2.32], "O44": [6.91, 0.77, 0.81], "O48": [5.76, 9.15, 4.75], "O50": [1.45, 0.76, 1.7], "O52": [8.16, 8.48, 1.45], "O53": [8.54, 1.76, 5.36], "O56": [8.71, 2.17, 1.53], "O57": [3.32, 10.88, 5.17], "O58": [5.06, 4.59, 3.59], "O60": [3.33, 10.45, -0.04], "O64": [8.54, 10.23, 10.9], "O69": [4.69, 7.81, 11.21], "O71": [4.21, 0.71, 1.92], "O72": [0.78, 9.79, 11.1], "O74": [5.79, 4.55, 1.02], "O75": [5.55, 10.32, 10.1], "O77": [10.31, 10.91, 1.05], "O80": [2.92, 8.92, 9.03], "O81": [6.82, 2.11, 3.39], "O82": [2.72, 9.52, 2.34], "O86": [6.84, 3.89, 5.34], "O88": [1.27, 1.35, 10.59], "O89": [3.97, 6.26, 1.91], "Si91": [7.52, 1.27, 2.22], "Si94": [2.8, 1.09, 6.23], "Si97": [10.61, 10.94, 8.76], "Si99": [10.04, 10.94, 2.66], "Si104": [5.32, 5.47, 2.27], "Si105": [2.92, 10.92, 1.53], "Ag108": [5.18, 11.11, 0.19]}}, {"charge": "−1", "unpaired_electrons": 0, "carriers": "on or beside the defect", "lowest_of_the_charges_tried_at_fermi_levels": "above 1.09 eV and below 1.93 eV", "formation_energy_in_r2scan_ev": 12.62, "correction_included_in_hse06_ev": 0.21, "bonds_of_the_added_Ag": "O at 1.98, O at 2.00, O at 2.01, O at 2.01 Å", "other_minima": [{"uncorrected_energy_over_this_in_hse06_ev": 0.29, "unpaired_electrons": 0}, {"uncorrected_energy_over_this_in_hse06_ev": 0.91, "unpaired_electrons": 2}], "unpaired_electrons_tried_in_either_method": [0, 2], "starts": {"HSE06": 4, "r²SCAN": 19}, "largest_force_ev_per_angstrom": 0.03, "relaxed_positions_of_atoms_that_moved_over_0.15_angstrom": {"Hf3": [7.44, 10.33, 9.05], "Hf5": [3.94, 9.4, 4.06], "Hf7": [4.99, 8.48, 9.41], "Hf9": [10.29, 3.37, 2.24], "Hf10": [6.91, 8.25, 3.01], "Hf15": [8.87, 8.37, 11.45], "Hf16": [0.02, 0.49, 0.26], "O18": [3.3, 3.78, 8.41], "O19": [2.98, 6.35, 8.9], "O21": [10.65, 1.36, 3.18], "O22": [12.07, 10.37, 8.49], "O24": [9.42, 9.71, 8.84], "O26": [1.2, 5.98, 5.1], "O28": [8.38, 10.99, 2.89], "O29": [1.61, 7.69, 7.08], "O35": [6.54, 6.42, 2.6], "O37": [2.41, 0.5, 7.65], "O40": [10.12, 0.74, 7.36], "O41": [5.1, 8.8, 2.32], "O44": [6.79, 0.92, 0.86], "O48": [5.76, 9.16, 4.76], "O50": [1.39, 0.69, 1.66], "O52": [8.18, 8.42, 1.52], "O53": [8.56, 1.81, 5.36], "O55": [5.99, 9.41, 7.82], "O56": [8.73, 2.16, 1.54], "O57": [3.31, 10.9, 5.12], "O58": [5.03, 4.59, 3.61], "O60": [3.33, 10.35, 0.01], "O64": [8.34, 10.26, 11.08], "O69": [4.66, 7.78, 11.2], "O71": [4.14, 0.66, 1.98], "O72": [0.81, 9.76, 11.04], "O74": [5.74, 4.52, 1.02], "O75": [5.56, 10.34, 10.13], "O77": [10.32, 10.87, 1.07], "O80": [2.93, 8.9, 9.01], "O81": [6.83, 2.16, 3.42], "O82": [2.68, 9.46, 2.36], "O86": [6.87, 3.96, 5.34], "O88": [1.26, 1.32, 10.54], "O89": [3.94, 6.24, 1.91], "Si91": [7.5, 1.32, 2.25], "Si94": [2.8, 1.1, 6.19], "Si97": [10.55, 10.84, 8.69], "Si104": [5.29, 5.44, 2.27], "Si105": [2.87, 10.85, 1.54], "Ag108": [5.16, 11.09, 0.24]}}, {"charge": "−2", "unpaired_electrons": 1, "carriers": "on or beside the defect", "lowest_of_the_charges_tried_at_fermi_levels": "above 1.93 eV and below 2.61 eV", "formation_energy_in_r2scan_ev": 13.93, "correction_included_in_hse06_ev": 0.75, "bonds_of_the_added_Ag": "O at 2.07, O at 2.09, O at 2.15, O at 2.42 Å", "atoms_with_most_spin": [{"atom": "Ag108", "spin": 0.5}, {"atom": "O75", "spin": 0.15, "from_the_added_atom_angstrom": 2.2, "bonds": "Hf at 2.00, Hf at 2.14, Ag at 2.15 Å"}, {"atom": "O60", "spin": 0.15, "from_the_added_atom_angstrom": 2.1, "bonds": "Si at 1.65, Ag at 2.09, Hf at 2.53 Å"}, {"atom": "O71", "spin": 0.11, "from_the_added_atom_angstrom": 2.4, "bonds": "Si at 1.61, Hf at 2.24, Ag at 2.42 Å"}], "unpaired_electrons_tried_in_either_method": [1], "starts": {"HSE06": 1, "r²SCAN": 15}, "largest_force_ev_per_angstrom": 0.017, "relaxed_positions_of_atoms_that_moved_over_0.15_angstrom": {"Hf1": [8.67, 1.2, 11.41], "Hf3": [7.41, 10.33, 9.06], "Hf4": [11.74, 1.99, 4.98], "Hf5": [4.0, 9.56, 3.97], "Hf7": [4.97, 8.49, 9.4], "Hf9": [10.36, 3.4, 2.28], "Hf10": [6.86, 8.13, 3.0], "Hf12": [11.47, 5.21, 5.3], "Hf15": [8.83, 8.36, 11.46], "O18": [3.32, 3.8, 8.4], "O19": [2.92, 6.35, 8.87], "O21": [10.71, 1.39, 3.22], "O22": [12.09, 10.44, 8.54], "O24": [9.42, 9.74, 8.88], "O26": [1.29, 6.02, 5.11], "O27": [8.02, 8.16, 4.77], "O28": [8.42, 11.07, 2.98], "O29": [1.64, 7.76, 7.04], "O31": [9.95, 6.41, 4.98], "O32": [5.69, 2.81, 10.6], "O35": [6.54, 6.3, 2.52], "O37": [2.46, 0.58, 7.8], "O38": [5.88, 6.48, 5.26], "O40": [10.12, 0.75, 7.39], "O41": [5.09, 8.68, 2.25], "O42": [1.66, 1.98, 5.63], "O44": [6.86, 0.97, 0.95], "O46": [11.37, 2.55, 0.52], "O47": [8.73, 6.29, 10.85], "O51": [11.76, 3.75, 3.72], "O52": [8.16, 8.4, 1.54], "O53": [8.58, 1.87, 5.41], "O55": [6.03, 9.39, 7.77], "O56": [8.79, 2.22, 1.59], "O57": [3.33, 10.83, 5.31], "O58": [5.0, 4.54, 3.6], "O60": [3.27, 10.23, 0.15], "O62": [11.75, 11.01, 5.35], "O63": [4.12, 2.03, 6.54], "O64": [8.29, 10.25, 11.11], "O69": [4.63, 7.73, 11.14], "O71": [3.94, 0.28, 2.5], "O72": [0.74, 9.75, 11.06], "O73": [3.21, 7.96, 4.9], "O74": [5.69, 4.4, 1.01], "O75": [5.53, 10.3, 10.07], "O77": [10.28, 10.91, 1.11], "O79": [9.01, 3.8, 3.71], "O80": [2.91, 8.9, 9.03], "O81": [6.87, 2.25, 3.46], "O82": [2.55, 9.18, 2.41], "O86": [6.91, 4.05, 5.34], "O89": [3.91, 6.15, 1.85], "Si91": [7.56, 1.39, 2.31], "Si92": [7.85, 3.04, 4.52], "Si94": [2.84, 1.08, 6.3], "Si95": [5.41, 4.28, 11.13], "Si97": [10.55, 10.88, 8.74], "Si99": [10.03, 10.98, 2.72], "Si104": [5.26, 5.36, 2.23], "Si105": [2.77, 10.63, 1.67], "Ag108": [5.2, 11.0, 0.37]}}, {"charge": "−3", "unpaired_electrons": 0, "carriers": "on or beside the defect", "lowest_of_the_charges_tried_at_fermi_levels": "above 2.61 eV", "formation_energy_in_r2scan_ev": 15.91, "correction_included_in_hse06_ev": 1.55, "bonds_of_the_added_Ag": "O at 2.32, O at 2.33, O at 2.33, O at 2.36 Å", "unpaired_electrons_tried_in_either_method": [0, 2], "starts": {"HSE06": 1, "r²SCAN": 20}, "largest_force_ev_per_angstrom": 0.052, "relaxed_positions_of_atoms_that_moved_over_0.15_angstrom": {"Hf1": [8.58, 1.2, 11.44], "Hf2": [3.55, 8.03, 0.96], "Hf4": [11.77, 1.97, 4.99], "Hf5": [3.96, 9.6, 4.02], "Hf7": [4.96, 8.54, 9.34], "Hf9": [10.34, 3.41, 2.3], "Hf10": [6.86, 8.28, 2.94], "Hf12": [11.46, 5.19, 5.31], "Hf14": [1.88, 10.75, 9.5], "Hf15": [8.84, 8.38, 11.42], "O18": [3.29, 3.8, 8.4], "O19": [2.84, 6.35, 8.82], "O21": [10.67, 1.39, 3.25], "O22": [12.11, 10.51, 8.6], "O24": [9.45, 9.76, 8.9], "O26": [1.27, 6.0, 5.14], "O27": [8.02, 8.14, 4.73], "O28": [8.38, 11.06, 3.0], "O29": [1.57, 7.79, 7.04], "O32": [5.65, 2.88, 10.64], "O35": [6.52, 6.43, 2.56], "O37": [2.46, 0.65, 7.95], "O38": [5.81, 6.43, 5.3], "O40": [10.12, 0.77, 7.42], "O41": [5.09, 8.81, 2.24], "O42": [1.68, 1.9, 5.68], "O44": [6.84, 0.98, 0.95], "O45": [3.96, 4.95, 10.75], "O46": [11.37, 2.58, 0.58], "O51": [11.77, 3.73, 3.73], "O52": [8.19, 8.44, 1.49], "O53": [8.58, 1.89, 5.42], "O55": [6.11, 9.34, 7.68], "O56": [8.79, 2.22, 1.63], "O57": [3.31, 10.68, 5.56], "O58": [4.98, 4.59, 3.55], "O60": [3.26, 10.31, 0.28], "O62": [11.73, 10.99, 5.35], "O63": [4.13, 1.98, 6.6], "O64": [8.27, 10.26, 11.08], "O69": [4.65, 7.78, 11.09], "O71": [3.73, 0.34, 2.84], "O72": [0.69, 9.78, 11.1], "O74": [5.69, 4.55, 0.99], "O77": [10.24, 10.92, 1.12], "O79": [9.0, 3.83, 3.75], "O80": [2.88, 8.91, 9.03], "O81": [6.86, 2.26, 3.47], "O82": [2.53, 9.19, 2.46], "O84": [8.54, 3.48, 10.96], "O86": [6.86, 4.03, 5.34], "O87": [0.64, 8.47, 4.72], "O89": [3.92, 6.3, 1.84], "Si91": [7.53, 1.39, 2.31], "Si92": [7.84, 3.05, 4.53], "Si94": [2.84, 1.03, 6.42], "Si95": [5.4, 4.38, 11.12], "Si96": [5.49, 4.89, 5.05], "Si97": [10.56, 10.92, 8.78], "Si99": [9.99, 10.99, 2.74], "Si104": [5.24, 5.5, 2.23], "Si105": [2.76, 10.69, 1.79], "Si106": [2.92, 4.89, 9.53], "Ag108": [4.88, 11.9, -0.23]}}]}